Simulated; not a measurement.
{"formula": "YCrF6", "space_group": "Fm-3m", "property": "electric field gradients and quadrupole couplings", "method": {"name": "r²SCAN+U (U = 1 eV on Cr)", "program": "dft", "known_error": "In our tests on 74 crystals, none a known magnet or with a U, 83 quadrupole couplings lay typically 10% from the measured ones, but small ones can be far off, and in four salts with nearly degenerate d orbitals Fe's Mössbauer splittings were mostly 1.6 to 3 times too large."}, "notes": ["The gradients are for atoms at rest. Vzz is the tensor's principal value of largest size.", "The gradients are those of the magnetic state, whose order, uneven filling of the orbitals or slight distortion can give a site a gradient or an asymmetry that the structure's symmetry forbids. Where it makes a site's atoms differ, the largest is given.", "The remaining notes are on the crystal's structure and ground state.", "In our tests on five chlorides and bromides, the gap in r²SCAN with a U was up to 1.5 eV too narrow. We have tested no fluoride, whose gap may be several eV too narrow.", "r²SCAN+U can choose the wrong magnetic order, or give one to a crystal that really has none."], "values": {"sites": {"Y": {"Vzz_1e21_V_per_m2": 0.0}, "Cr": {"Vzz_1e21_V_per_m2": 0.0}, "F": {"Vzz_1e21_V_per_m2": 9.55, "asymmetry": 0.0, "Vzz_axis": "along ⟨100⟩ (towards a neighbouring Cr)"}}}, "structure": {"cell": {"a": 8.153}, "sites": [["Y", "4a", 0, 0, 0], ["Cr", "4b", 0.5, 0.5, 0.5], ["F", "24e", 0.266, 0, 0]], "relaxed_in": "r²SCAN+U (U = 1 eV on Cr)", "starting_structure": "a calculated one, made by putting other elements into a structure from the Materials Project or the Crystallography Open Database and relaxing it with the learned potential PET-OMat"}, "ground_state": {"method": "r²SCAN+U", "program": "dft", "energy_above_hull_meV_per_atom": 47, "magnetic_order": "antiferromagnetic"}, "notes_on_the_results": {"notes": ["Among the atoms of F, Vzz lies along 3 different directions.", "By Löwdin's projections, F's p orbital along the axis of Vzz holds 1.79 electrons, and the two across it 1.92 each on average. These counts move charge from anions to cations, so they compare only between sites with like neighbours, and to about 0.03 electron. In our tests an imbalance of under 0.2 electron followed the gradient poorly."]}, "run_times": {"this_property": ["r²SCAN+U single point with electric field gradients (16 atoms, 216 k-points, spin-polarised): 18 s on 16 vCPUs (AMD EPYC).", "r²SCAN+U single point (16 atoms, 216 k-points, spin-polarised): 20 s on 16 vCPUs (AMD EPYC).", "Together these used 10 vCPU-minutes."]}}